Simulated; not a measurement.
{"formula": "BiAsO3", "space_group": "P2_1/c", "property": "elastic stiffness", "method": {"name": "r²SCAN, from the stresses under small strains with the atoms relaxed, at 0 K", "program": "dft", "known_error": "In our tests of r²SCAN on semiconductors and insulators without moments, the bulk modulus was typically 6% from the measured one (167 crystals), and the shear modulus 4%, mostly too high (57)."}, "notes": ["The values leave out spin–orbit coupling.", "The remaining notes are on the crystal's structure and ground state.", "With spin–orbit coupling a gap in r²SCAN is usually too narrow, so it needn't be nearer the real one than the gap without."], "caution": "Some of these results are doubtful; see the notes after them.", "values": {"bulk_modulus_GPa": null, "shear_modulus_GPa": null, "young_modulus_GPa": null, "poisson_ratio": null, "elastically_stable": null, "elastic_constants_GPa": null, "density_g_per_cm3": 6.84}, "structure": {"cell": {"a": 6.751, "b": 7.445, "c": 7.624, "beta": 122.77}, "sites": [["Bi", "4e", 0.2151, 0.2107, 0.325], ["As", "4e", 0.2718, 0.6234, 0.1522], ["O", "4e", 0.0274, 0.7299, 0.5681], ["O", "4e", 0.2125, 0.0024, 0.8157], ["O", "4e", 0.4885, 0.2582, 0.1727]], "relaxed_in": "r²SCAN", "starting_structure": "a calculated one from the Alexandria database"}, "ground_state": {"method": "r²SCAN", "program": "dft", "energy_above_hull_meV_per_atom": 52, "magnetic_order": "none"}, "notes_on_the_results": {"notes": ["A strain of about 1% moves atoms by up to 0.32 Å, too far for the stresses to be taken as linear in it, so there are no reliable elastic constants. The crystal is very soft along that motion, or unstable. Atoms of the site O3, counting that element's sites in the structure's order, move furthest, one of them roughly along [11−1], under the strain ε₂ = +1%, ε₄ = −1.5% (x along a and y in the plane of a and b).", "A linear fit to the stresses all the same gives, in GPa, C₁₁ = 90.5, C₁₂ = 9.4, C₁₃ = 20.4, C₂₂ = 30.2, C₂₃ = 7.6, C₃₃ = 91.9, C₄₄ = −0.1, C₅₅ = 33.8, C₆₆ = 27.1, C₁₅ = 24.5, C₂₅ = 2.3, C₃₅ = 31.4, C₄₆ = −1.6 (atoms relaxed under strains of about 1%, x along a and y in the plane of a and b). By those the crystal would be mechanically unstable, but such a fit can't show that it is. These numbers may be far off, and don't count as results.", "The remaining notes are on the crystal's structure and ground state.", "The crystal lies 52 meV per atom above another structure of this formula, one built by analogy with a form of SbAsO₃, in space group P2_1/c too but with its atoms arranged differently.", "Without spin–orbit coupling, a wide gap in r²SCAN of an oxide of Bi is typically within about 10% of the measured edge of absorption."]}, "run_times": {"this_property": ["r²SCAN relaxation in a fixed cell for the elastic constants, 8 runs (20 atoms, 60 k-points): from 35 s (8 steps) to 3.0 min (13 steps) on 16 vCPUs (Intel Xeon), summing to 9.1 min."]}}